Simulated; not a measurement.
{"formula": "Li2CaZrF8", "space_group": "I-4", "property": "relaxed structure and formation energy", "method": {"name": "r²SCAN", "program": "dft", "known_error": "On oxides and halides in our tests, it missed measured formation enthalpies by 0.07 eV per atom and volumes by 1% on average. Its competing phases and elements may have used any of our builds. Put on one zero, their energies agreed within 0.13 meV per atom in nine of ten, but about one magnetic run in fifty ended in another state."}, "notes": ["A learned potential took the relaxation's first steps, and DFT finished it. No distortion of lower symmetry was looked for, except any that an order of spins or orbitals brings, so the crystal may be unstable against one.", "The hull is built from a list of measured and predicted phases of these elements, in the same method. Most of those were relaxed by a learned potential and then loosely by DFT, which in a few left the potential's cell as it was.", "In our tests the cohesive energies of 22 transition metals missed by 0.4 eV per atom on average, and a compound carries its elements' errors in proportion.", "A label such as Li1 counts that element's sites, in the structure's order.", "The formation energy is relative to bcc Li, fcc Ca, ω-Zr (lower in r²SCAN than its usual form) and F₂ molecules.", "Our list of phases has no other structure of this formula, so none was compared.", "The gap of a halide in r²SCAN is typically 25 to 35% too narrow, by our tests."], "values": {"formation_energy_eV_per_atom": -3.848, "energy_above_hull_meV_per_atom": 0, "cohesive_energy_eV_per_atom": 5.34, "band_gap_eV": 6.95, "gap_is_direct": false, "least_direct_gap_eV": 6.99, "density_g_per_cm3": 3.61, "volume_Å3_per_atom": 11.4, "magnetic_order": "none", "dimensions_of_bonding": 3, "is_polar": false, "nearest_neighbours_Å": {"Li–F": 1.88, "Zr–F": 2.09, "Ca–F": 2.3}, "neighbours": {"Li1": "4 F at 1.89 Å [LiF₄ tetrahedron, angles 104 to 121°]", "Li2": "4 F at 1.88 Å [LiF₄, with angles of 99 and 133°]", "Ca": "8 F (4 at 2.30 and 4 at 2.37 Å) [CaF₈ triangular dodecahedron]", "Zr": "8 F (4 at 2.09 and 4 at 2.15 Å) [ZrF₈ triangular dodecahedron]", "F1": "1 Li at 1.89 Å, 1 Zr at 2.15 Å and 1 Ca at 2.30 Å", "F2": "1 Li at 1.88 Å, 1 Zr at 2.09 Å and 1 Ca at 2.37 Å"}, "shortest_distances_of_other_pairs_Å": {"Li–Ca": 3.6, "Li–Zr": 3.6, "Li–Li": 3.66, "Ca–Zr": 3.66}, "lowest_mixture_of_other_formulas": [{"formula": "Li4ZrF8", "space_group": "Pnma", "share_of_atoms": 0.542, "formation_energy_eV_per_atom": -3.538, "structure_is_from": "the Materials Project"}, {"formula": "Ca5Zr3F22", "space_group": "P2_12_12", "share_of_atoms": 0.417, "formation_energy_eV_per_atom": -4.177, "structure_is_from": "the Materials Project"}, {"formula": "CaF2", "space_group": "Fm-3m", "share_of_atoms": 0.042, "formation_energy_eV_per_atom": -4.245, "structure_is_from": "the Materials Project"}], "energy_above_that_mixture_meV_per_atom": -14}, "structure": {"cell": {"a": 5.098, "c": 10.529}, "sites": [["Li", "2a", 0, 0, 0], ["Li", "2c", 0, 0.5, 0.25], ["Ca", "2b", 0, 0, 0.5], ["Zr", "2d", 0, 0.5, 0.75], ["F", "8g", 0.1478, 0.2864, 0.9114], ["F", "8g", 0.1831, 0.7849, 0.321]], "relaxed_in": "r²SCAN", "before_relaxation": {"source": "a calculated one, made by putting other elements into a structure from the Materials Project or the Crystallography Open Database and relaxing it with the learned potential PET-OMat", "space_group": "I-4", "cell": {"a": 5.159, "c": 10.648}, "sites": [["Li", "2a", 0, 0, 0], ["Li", "2c", 0, 0.5, 0.25], ["Ca", "2b", 0, 0, 0.5], ["Zr", "2d", 0, 0.5, 0.75], ["F", "8g", 0.148, 0.2873, 0.911], ["F", "8g", 0.1855, 0.785, 0.3205]]}}, "notes_on_the_results": {"notes": ["Through its 4 F, each Li shares corners with 4 Ca and 4 Zr. Through its 8 F, Ca shares edges with 4 Zr, and corners with 8 Li. Through its 8 F, Zr shares edges with 4 Ca, and corners with 8 Li.", "The relaxed crystal is itself among the listed phases, one from OQMD.", "No moments survive from a start with parallel spins.", "The band gap is indirect, from a point near k = (0.09, 0.22, 1) to the zone-boundary point k = (0.5, 0.5, 0). The least direct gap lies at a point near k = (0.16, 0.29, 1). Here k is in the reciprocal axes of the conventional cell."]}, "run_times": {"relaxation_and_ground_state": ["r²SCAN single point, 2 runs (12 atoms): 7 s (75 k-points, spin-polarised) and 9 s (300 k-points) on 4 vCPUs (AMD EPYC).", "r²SCAN relaxation (12 atoms, 75 k-points, 4 steps): 8 s on 4 vCPUs (AMD EPYC).", "r²SCAN single point with band energies, 2 runs (12 atoms, 75 k-points): 8 s (bands at 26 k-points) and 10 s (bands at 82 k-points) on 4 vCPUs (AMD EPYC).", "Together these used 2.8 vCPU-minutes."]}}